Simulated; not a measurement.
{"formula": "Ba2Ca(BO3)2", "space_group": "C2/m", "property": "effective masses", "method": {"name": "r²SCAN without spin–orbit coupling or phonons, as the bare bands' conductivity masses, averaged over each edge's carriers at 300 K", "program": "The DFT code and BoltzTraP2 26.3.1"}, "notes": ["A carrier's mass is the harmonic mean over directions.", "The distance to the next band is the least at one k-point, among the states within 0.1 eV of the edge.", "The remaining notes are on the crystal's structure and ground state.", "The gap in r²SCAN is typically 20 to 30% too narrow, by our tests."], "caution": "Some of these results are doubtful; see the notes after them.", "values": {"electron_mass_mₑ": 0.83, "electron_masses_by_direction_mₑ": {"at 23° from the normal to the ab plane": 0.53, "at 23° from a": 1.0, "along b": 1.3}, "electron_density_of_states_mass_mₑ": 0.87, "effective_density_of_conduction_states_at_300_K_per_cm3": 2e+19, "conduction_bottom_at": "Γ", "distance_to_the_next_conduction_band_eV": 0.74, "hole_mass_mₑ": 3.4, "hole_masses_by_direction_mₑ": {"along b": 1.7, "at 3° from a": 3.8, "at 3° from the normal to the ab plane": 30}, "hole_density_of_states_mass_mₑ": 5.0, "effective_density_of_valence_states_at_300_K_per_cm3": 2.8e+20, "valence_top_at": "Γ", "distance_to_the_next_valence_band_eV": 0.0}, "structure": {"cell": {"a": 9.675, "b": 5.446, "c": 6.642, "beta": 119.55}, "sites": [["Ba", "4i", 0.2115, 0, 0.6846], ["Ca", "2a", 0, 0, 0], ["B", "4i", 0.4372, 0, 0.2449], ["O", "4i", 0.2772, 0, 0.1759], ["O", "8j", 0.0176, 0.2805, 0.2733]], "relaxed_in": "r²SCAN", "starting_structure": "a measured one from the Crystallography Open Database"}, "ground_state": {"method": "r²SCAN", "program": "dft", "energy_above_hull_meV_per_atom": 0, "magnetic_order": "none"}, "notes_on_the_results": {"on_the_method": {"known_error": "We have no test on bands as narrow as its holes', whose masses depend strongly on the functional, and whose real carriers often hop as small polarons, while in our tests the electrons' masses of 12 semiconductors were 8% off HSE06's."}}, "run_times": {"this_property": ["r²SCAN single point with band energies (11 atoms, 60 k-points, bands at 114 k-points): 10 s on 4 vCPUs (AMD EPYC).", "r²SCAN single point with band energies, 4 runs (11 atoms, 60 k-points): from 4 s (bands at 150 k-points) to 9 s (bands at 320 k-points) on 16 vCPUs, summing to 26 s.", "BoltzTraP2, band interpolation and Boltzmann transport (11 atoms, 4 bands, 523 irreducible k-points): 9 s on 4 vCPUs (AMD EPYC).", "Together these used 8.2 vCPU-minutes."]}}